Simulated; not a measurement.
{"formula": "Rb6AlSb3", "space_group": "P2_1/m", "property": "lattice thermal conductivity", "of": {"temperature_K": 600}, "method": {"name": "the phonons' Boltzmann equation with three-phonon, four-phonon and isotope scattering, and wave-like tunnelling between branches, on forces from r²SCAN+rVV10", "program": "The DFT code, phono3py 4.13 and FourPhonon 1.3, with our own scripts for the force constants", "known_error": "In our tests near 300 K, some in PBEsol, crystals that were too anharmonic for this method or had imaginary modes came out at 0.3 to 4 times the measured value."}, "notes": ["An element's sites are numbered in the order in which the structure lists them.", "Wavevectors q are in the reciprocal axes of the conventional cell.", "The values leave out spin–orbit coupling.", "The remaining notes are on the crystal's structure and ground state.", "Without spin–orbit coupling, a narrow gap in r²SCAN+rVV10 of a compound of Sb, Te, Hg or Tl can be too wide as well as too narrow."], "caution": "Some of these results are doubtful; see the notes after them.", "structure": {"cell": {"a": 10.561, "b": 6.207, "c": 12.325, "beta": 100.74}, "sites": [["Rb", "2e", 0.0408, 0.25, 0.0765], ["Rb", "2e", 0.0518, 0.25, 0.4517], ["Rb", "2e", 0.3669, 0.25, 0.9799], ["Rb", "2e", 0.3802, 0.25, 0.328], ["Rb", "2e", 0.4049, 0.25, 0.6334], ["Rb", "2e", 0.7467, 0.25, 0.216], ["Al", "2e", 0.8232, 0.25, 0.7196], ["Sb", "2e", 0.0737, 0.25, 0.7711], ["Sb", "2e", 0.6796, 0.25, 0.8765], ["Sb", "2e", 0.7114, 0.25, 0.5117]], "relaxed_in": "r²SCAN+rVV10", "starting_structure": "a measured one from the Crystallography Open Database"}, "values": {"conductivity_W_per_m_K": null}, "ground_state": {"method": "r²SCAN+rVV10", "program": "dft", "energy_above_hull_meV_per_atom": 0, "magnetic_order": "none"}, "notes_on_the_results": {"notes": ["The conductivity isn't settled, since in displacements as large as thermal motion's at 600 K the cubic forces are 35.6% of the harmonic ones, and we trust force constants of the lattice at rest only up to 30%. The fitted force constants give no imaginary phonon.", "Its phonons' widths are on average 10.1% of their frequencies, where we trust this perturbation theory only up to 8%. Without four-phonon scattering, whose calculated rates are unsure once they are so high, the mean width would be 6.5%. The solution itself came to 0.25 W/(m K), as a mean over directions. That and the figures below may be far off, and count as no values. In our tests, crystals that were too anharmonic mostly came out at 0.4 to 0.9 times their measured conductivities, but CuI at 4 times. The force constants were fitted to the forces in 70 randomly displaced supercells, with Born charges found by perturbation theory with r²SCAN.", "By direction, the solution came to 0.24 W/(m K) along a, 0.27 along b and 0.25 along c.", "The heat capacity is 1.04 MJ/(m³ K). In displacements as large as classical thermal motion's, the cubic forces are 36% of the harmonic ones. The strongest bonds set that figure, which says little of a loosely held atom. Over all the modes, most of which carry little heat, the phonons' widths are on average 10.1% of their frequencies, and would be 6.5% without four-phonon scattering. Four-phonon collisions make 25% of the scattering of those that carry the heat.", "Half of the heat is carried by phonons below 21 cm⁻¹, and nine tenths below 74, in a spectrum that reaches 337 and whose widest gap runs from 182 to 293. Half is carried by free paths of over 3.9 nm, in modes that hold 0.77% of the heat capacity. Half is carried by phonons that are faster than 1.3 km/s, and half by those that live longer than 3.0 ps. These medians follow whichever modes still carry the heat, so more scattering can raise them.", "By frequency, in steps of 10 cm⁻¹ from zero, the shares of the heat are 11, 37, 19, 6, 5, 6, 4, 3, 2 and 1%, with 5% above 100. By branch, counted from the lowest at each wavevector, the first 6 carry 17, 25, 23, 2, 3 and 2%, and the other 54 together 29%.", "These are the 8 modes with the largest shares of the heat on this mesh of 385 wavevectors, each with its number of equivalent wavevectors, its frequency, speed and lifetime, and their joint share: branch 3 at q = (0, 1/11, 0), ×2, 14 cm⁻¹, 2.8 km/s, 8.4 ps, 2.9%; branch 3 at q = (0, 1/11, 1/5), ×4, 20 cm⁻¹, 2.5 km/s, 5.4 ps, 2.9%; branch 3 at q = (0, 0, 1/5), ×2, 15 cm⁻¹, 2.6 km/s, 7.2 ps, 2.6%; branch 3 at q = (1/7, 0, −1/5), ×2, 18 cm⁻¹, 2.6 km/s, 6.7 ps, 2.2%; branch 2 at q = (1/7, 0, 0), ×2, 8 cm⁻¹, 1.8 km/s, 17 ps, 2.1%; branch 3 at q = (1/7, 1/11, −1/5), ×4, 22 cm⁻¹, 2.5 km/s, 4.4 ps, 2.1%; branch 3 at q = (1/7, 1/11, 0), ×4, 16 cm⁻¹, 2.3 km/s, 5.0 ps, 2.1%; branch 2 at q = (0, 0, 1/5), ×2, 10 cm⁻¹, 1.8 km/s, 12 ps, 2.0%. The modes nearest Γ also stand for the longer waves that the mesh misses, so their shares, and those of the lowest frequencies, depend on the mesh. The four-phonon rates are sampled at random, so the lifetime and share of a mode that is scattered mostly that way can be far off.", "It would be 26% higher without four-phonon scattering, the same with one isotope of each element, and the same by relaxation times, which treat every collision as resisting the flow. Tunnelling between modes gives 57% of it, or 0.14 W/(m K), which is left out of the shares of the heat above. Our own correction for the longest sound waves, which phono3py's mesh samples poorly, gives 6% of the conductivity. In grains of 100 nm, whose walls scatter every phonon, it is 0.24 W/(m K), or 96% as much. That includes 0.14 W/(m K) of tunnelling, which was calculated again with the walls' scattering added to the modes' widths. Of the heat in those grains, tunnelling aside, half is carried below 22 cm⁻¹ and nine tenths below 76, and the lowest three branches carry 62%. With tunnelling, the conductivity within such a grain is 0.23 W/(m K) along a, 0.26 along b and 0.24 along c. Tunnelling isn't calculated again for the mean values without four-phonon scattering and with one isotope of each element, but is held at 0.14 W/(m K).", "By the fitted force constants, the lowest optical mode at Γ is 26 cm⁻¹, moving the atoms mostly along b, with 58% of its kinetic energy on Sb (32% on Sb1 and 24% on Sb2) and 42% on Rb (26% on Rb6 and 13% on Rb3); and the lowest mode of the waves that double the cell, at q = (1/2, 0, 0), is 14 cm⁻¹, moving the atoms mostly along b, with 51% of its kinetic energy on Sb (25% on Sb2 and 14% on Sb1) and 48% on Rb (18% on Rb3 and 12% on Rb6). Under 40 cm⁻¹ the fit can be off by tens of cm⁻¹, and can hide a weak instability. A mode can be low because its atoms are heavy, so these shares needn't show which atom is held most loosely.", "At 600 K its phonons are strongly damped. Heat then also shifts their frequencies, which is left out, and can change the value by a third or more.", "A separate calculation of its harmonic spectrum, by frozen waves, found no imaginary mode at its own wavevectors."]}, "run_times": {"this_property": ["Drawing of randomly displaced supercells: 1 s on 4 vCPUs (Intel Xeon).", "r²SCAN+rVV10 single point, 74 runs: from 13 s (60 atoms, 3 k-points) to 69 s (100 atoms, 2×2×2 k-mesh) on 16 vCPUs, summing to 33 min.", "r²SCAN DFPT permittivity and Born charges with their ground state (20 atoms, 32 k-points, further k-points of its own for the field's response): 2.7 min on 16 vCPUs (AMD EPYC).", "phono3py and FourPhonon, phonon Boltzmann transport with three-phonon scattering and randomly sampled four-phonon processes, after a fit of force constants to given forces (20 atoms, 385 three-phonon q-points): 7.3 min on 16 vCPUs (Intel Xeon).", "Together these used 11 vCPU-hours."]}}